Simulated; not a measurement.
{"series": "W in place of Al at the grain boundaries of RhAl (CsCl type)", "what_changes": "the boundary", "about": "These values are gathered from the members' own records, and the series may have further members that aren't given here. A pair of members is compared in the methods that have both. The methods disagree on it if two put it in opposite orders, each by more than any stated margin, and it's otherwise too close to tell if one is within that margin. Signs are counted likewise. A percentage is null where the mean size is within the margin. Agreement between methods doesn't show that they're right.", "quantities": [{"quantity": "segregation energy, in eV: the guest's lowest form at the boundary less its lowest in the bulk, so negative where it's bound", "methods_and_checks": ["r²SCAN relaxations, from a learned potential's search, with the other methods as single points on those structures, scaled to their own lattices. They're at 0 K, with one guest in a small periodic cell. A guest is kept to its named sort of site, in the bulk too, though it may prefer another. In our tests on 6 cases in conducting compounds, twice the area moved the lowest segregation energy by 0.03 eV on average (3% of the mean size, and at most 0.05 eV), and the change in the work of separation by 0.02 eV on average (2% of the mean size, and at most 0.03 eV). Harder searches on other potentials found a form over 0.05 eV lower, in the bulk or at the boundary, in 1 of 20 random cases, and on the faces in 1 of 20. The wider cells were of NiAl, RuAl and TiN, the searches were in those, ZrN and TaN, and neither had a silicide or an antisite. Too few measurements could be compared to pass or fail our segregation energies in conducting compounds. Against the only one, a loosely measured free energy in NiAl, r²SCAN bound the guest too strongly, by 438% of the measured size."], "members": [{"member": "Σ3 (112)[1-10] symmetric tilt boundary", "r²SCAN": -0.91, "PBEsol": -0.91, "RPBE": -0.82}, {"member": "Σ5 (310)[001] symmetric tilt boundary", "r²SCAN": -1.47, "PBEsol": -1.39, "RPBE": -1.23}, {"member": "Σ3 (111)[1-10] symmetric tilt boundary", "r²SCAN": -0.53, "PBEsol": -0.46, "RPBE": -0.44}], "agreement": {"margin": 0.05, "all methods": {"on_each_member's_sign": {"agree": 3, "disagree": 0}, "on_each_pair's_order": {"agree": 3, "disagree": 0}}, "PBEsol against r²SCAN": {"on_each_member's_sign": {"agree": 3, "disagree": 0}, "on_each_pair's_order": {"agree": 3, "disagree": 0}, "mean_difference": 0.05, "mean_absolute_difference_as_percent_of_the_mean_size": 5.2, "mean_absolute_difference_in_changes_between_members_as_percent_of_their_mean_size": 8.5}, "RPBE against r²SCAN": {"on_each_member's_sign": {"agree": 3, "disagree": 0}, "on_each_pair's_order": {"agree": 3, "disagree": 0}, "mean_difference": 0.14, "mean_absolute_difference_as_percent_of_the_mean_size": 14.4, "mean_absolute_difference_in_changes_between_members_as_percent_of_their_mean_size": 16.0}}}, {"quantity": "change in the ideal work of separation, in eV for each guest, when the boundary is parted into two free faces, with the guest in its lowest form on or just under either face", "methods_and_checks": ["r²SCAN relaxations, from a learned potential's search, with the other methods as single points on those structures, scaled to their own lattices. They're at 0 K, with one guest in a small periodic cell. A guest is kept to its named sort of site, in the bulk too, though it may prefer another. In our tests on 6 cases in conducting compounds, twice the area moved the lowest segregation energy by 0.03 eV on average (3% of the mean size, and at most 0.05 eV), and the change in the work of separation by 0.02 eV on average (2% of the mean size, and at most 0.03 eV). Harder searches on other potentials found a form over 0.05 eV lower, in the bulk or at the boundary, in 1 of 20 random cases, and on the faces in 1 of 20. The wider cells were of NiAl, RuAl and TiN, the searches were in those, ZrN and TaN, and neither had a silicide or an antisite. Too few measurements could be compared to pass or fail our changes to cohesion in conducting compounds. r²SCAN had the right sign for 0 of 2 guests that mechanical tests find to strengthen NiAl's boundaries, or for 2 of 2 with the guest left where the cut finds it. No other compound was checked."], "members": [{"member": "Σ3 (112)[1-10] symmetric tilt boundary", "r²SCAN": -0.61, "PBEsol": -0.53, "RPBE": -0.45}, {"member": "Σ5 (310)[001] symmetric tilt boundary", "r²SCAN": 0.04, "PBEsol": 0.01, "RPBE": 0.0}, {"member": "Σ3 (111)[1-10] symmetric tilt boundary", "note": "So its faces are metastable, and the value of a guest that disturbs them is unsure by up to about 0.3 eV. ", "r²SCAN": -1.42, "PBEsol": -1.36, "RPBE": -1.22}], "agreement": {"margin": 0.05, "all methods": {"on_each_member's_sign": {"agree": 2, "disagree": 0, "too_close_to_tell": 1}, "on_each_pair's_order": {"agree": 3, "disagree": 0}}, "PBEsol against r²SCAN": {"on_each_member's_sign": {"agree": 2, "disagree": 0, "too_close_to_tell": 1}, "on_each_pair's_order": {"agree": 3, "disagree": 0}, "mean_difference": 0.0367, "mean_absolute_difference_as_percent_of_the_mean_size": 8.2, "mean_absolute_difference_in_changes_between_members_as_percent_of_their_mean_size": 7.5}, "RPBE against r²SCAN": {"on_each_member's_sign": {"agree": 2, "disagree": 0, "too_close_to_tell": 1}, "on_each_pair's_order": {"agree": 3, "disagree": 0}, "mean_difference": 0.107, "mean_absolute_difference_as_percent_of_the_mean_size": 19.3, "mean_absolute_difference_in_changes_between_members_as_percent_of_their_mean_size": 16.4}}}]}